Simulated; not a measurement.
{"material": "amorphous Ta₄₂Ti₂₇Zr₂₁Hf₁₀ oxide", "nominal_atomic_percent": {"Hf": 3.12, "O": 68.85, "Ta": 13.08, "Ti": 8.41, "Zr": 6.54}, "how_its_cells_were_made": "The learned potential PET-MAD-S 1.6 cooled 6 melts of about 100 atoms (starting temperature 4000 to 4400 K) at 88 to 98 K/ps, with its pressure corrected to DFT's, to 45% of their starting temperature, and then to 300 K in a few ps. VASP, in r²SCAN+rVV10 without spin, then relaxed each glass's atoms and volume at 0 K. Springs kept the hot anions from pairing. So fast a quench leaves more disorder than a real glass has, and the composition may really crystallise or unmix.", "cells": 6, "density": {"method": "The volume that VASP's r²SCAN+rVV10 gave after the learned potential's quench.", "known_error": "It was 4% from the measured density (root mean square) in 45 oxide glasses and dense films.", "g_per_cm3": 6.54}, "thermal_conductivity": {"method": "Calculated by the harmonic theory of Allen and Feldman, in r²SCAN+rVV10 without spin, by our plane-wave PAW DFT code. That relaxed each cell's atoms again at its volume, to 0.003 eV/Å, and found its force constants by perturbation theory, at 500 eV and Γ. They were interpolated to 4×4×4 wavevectors, with the long-ranged forces of the Born charges. A mode's diffusivity sums its couplings to the others by the heat flux, and we gave that sum's delta function a Gaussian's standard deviation of 1.1 to 1.2 meV, which is four spacings of the lower half of the modes. The modes have Bose–Einstein statistics, and the structure is frozen at every temperature. Anharmonicity, the long free paths of sound waves, any electrons' heat and a film's interfaces are left out.", "known_error": "It usually reads low, and it failed its check on films. For about 55 bulk oxide glasses at room temperature, it gave a median 0.8 of the measured value, and 0.65 to 1.1 for eight in ten. About a quarter of those were measured as diffusivities, which we multiplied by our own heat capacities. For 19 oxide and nitride films the median was 0.8 too, but that range was 0.5 to 1.6, and it predicted the changes between one laboratory's films no better than assuming none. In–Zn and In–Ga–Zn oxides read 0.45 to 0.75, and no oxide of Hf or Zr could be checked. Other temperatures are nearly unchecked, and the cold values can be much lower still, as Si₃N₄'s was at 100 K.", "numerical_tests": "In tests on three to fourteen oxide cells each, other k-points, a higher cutoff or HSE06 moved the value at 300 K by under 2%. Twice the atoms moved Al₂O₃'s by 2%, and SiO₂'s by −1 ± 8%. VASP's force constants, with our own sum, agreed within 3% in two cells.", "at_300_k_w_per_m_k": 0.813, "its_standard_error_over_the_cells": 0.03, "by_cell_at_300_k_w_per_m_k": {"1": 0.833, "2": 0.841, "3": 0.757, "4": 0.9, "5": 0.847, "6": 0.701}, "thermal_diffusivity_at_300_k_mm2_per_s": 0.339, "by_temperature_w_per_m_k": {"100 K": 0.386, "150 K": 0.543, "200 K": 0.661, "250 K": 0.749, "300 K": 0.813, "400 K": 0.897, "500 K": 0.945, "600 K": 0.975}}, "minimum_thermal_conductivity": {"method": "Cahill and Pohl's formula, for comparison, with the speeds of sound from Voigt's averages of VASP's r²SCAN+rVV10 elastic constants. For those a learned potential proposed how the ions follow a strain.", "known_error": "For about 75 oxides and nitrides, the value at 300 K was a median 1.0 times the measured one, and 0.7 to 1.6 for eight in ten. Such cells' Young's moduli average about a fifth under the measured ones, so the speeds are probably a tenth low.", "longitudinal_and_transverse_speeds_km_per_s": [4.75, 2.54], "at_300_k_w_per_m_k": 0.91, "at_high_temperature_w_per_m_k": 1.0}, "thermodynamics": {"method": "Our harmonic sums over the same r²SCAN+rVV10 modes of our DFT code, at constant volume.", "known_error": "They weren't checked against measurements. They leave out anharmonicity, expansion, the glass transition and the configurational entropy.", "heat_capacity_j_per_g_k": {"100 K": 0.147, "150 K": 0.224, "200 K": 0.285, "250 K": 0.331, "300 K": 0.366, "400 K": 0.411, "500 K": 0.437, "600 K": 0.453}, "vibrational_entropy_at_300_k_j_per_k_and_mole_of_atoms": 19.1, "zero_point_energy_mev_per_atom": 71.9}, "vibrations": {"method": "Our sums over the same harmonic r²SCAN+rVV10 modes and Allen–Feldman diffusivities of our DFT code, with the cells pooled. A participation ratio is 1 where all atoms share a mode's energy equally.", "known_error": "They weren't checked against measurements. In four cells of various glasses, VASP's wavenumbers agreed within about 5 cm⁻¹ (root mean square). So small a cell describes the lowest band poorly, and overstates a localised mode's participation ratio.", "columns": ["per cent of the modes", "their mean diffusivity in mm²/s", "per cent of the conductivity at 300 K", "their mean participation ratio at Γ", "per cent of the infrared intensity at Γ, by the Born charges of every cell"], "by_wavenumber_per_cm": {"0 to 50": [1.9, 0.772, 5.8, 0.2, 0.1], "50 to 100": [6.9, 0.492, 13.5, 0.23, 0.6], "100 to 150": [8.4, 0.384, 12.5, 0.3, 1.4], "150 to 200": [8.3, 0.348, 10.9, 0.37, 2.7], "200 to 250": [8.6, 0.328, 10.2, 0.41, 5.6], "250 to 300": [8.1, 0.315, 8.9, 0.41, 8.4], "300 to 350": [7.4, 0.317, 7.7, 0.4, 10.2], "350 to 400": [7.1, 0.288, 6.2, 0.38, 9.5], "400 to 450": [6.6, 0.268, 5.1, 0.34, 8.8], "450 to 500": [6.6, 0.241, 4.2, 0.31, 9.8], "500 to 550": [5.7, 0.26, 3.6, 0.3, 10.0], "550 to 600": [4.8, 0.265, 2.8, 0.26, 7.9], "600 to 650": [4.5, 0.282, 2.5, 0.26, 8.3], "650 to 700": [4.1, 0.264, 1.9, 0.26, 6.1], "700 to 750": [2.3, 0.323, 1.2, 0.23, 3.3], "750 to 800": [2.3, 0.391, 1.3, 0.25, 2.2], "800 to 850": [2.5, 0.317, 1.0, 0.21, 1.8], "850 to 900": [1.9, 0.271, 0.6, 0.15, 1.5], "900 to 950": [1.4, 0.136, 0.2, 0.08, 1.2], "950 to 1000": [0.7, 0.119, 0.1, 0.06, 0.8]}}, "dielectric_response": {"method": "Perturbation theory in r²SCAN+rVV10 by our DFT code, on a shifted 2×2×2 mesh, with the ions' part from the harmonic modes at Γ. One soft mode can dominate that part in a cell, so these are medians over every cell.", "known_error": "These weren't themselves checked against measurements. In 356 oxide cells both constants were a median 2% above those of a method in VASP, whose static constant erred by about 25% against measured oxides. That one was 1.6 to 1.8 times too high for five of nine films with much La or Zr, and only 0.4 to 0.6 of the four highest measured constants, those of Nb₂O₅, SrTa₂O₆, LaLuO₃ and a bismuth borate.", "electronic_dielectric_constant": 4.74, "static_dielectric_constant": 21.3, "mean_born_charges_e": {"Hf": 5.32, "O": -2.54, "Ta": 6.04, "Ti": 4.99, "Zr": 5.46}}, "run_times": ["r²SCAN+rVV10 relaxation, perturbation theory with a field and Allen–Feldman sums in our DFT code, 6 runs (96 to 103 atoms): 394 to 818 s each on 16 vCPUs (AMD EPYC)."]}